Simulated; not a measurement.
{"formula": "Mg2NiAu8", "space_group": "Immm", "property": "relaxed structure and formation energy", "method": {"name": "r²SCAN", "program": "dft", "known_error": "On alloys and other crystals with few anions or none in our tests, it missed measured formation enthalpies by 0.05 eV per atom and volumes by 1.5% on average. Its competing phases and elements may have used any of our builds. Put on one zero, their energies agreed within 0.13 meV per atom in nine of ten, but about one magnetic run in fifty ended in another state."}, "notes": ["A learned potential took the relaxation's first steps, and DFT finished it. No distortion of lower symmetry was looked for, except any that an order of spins or orbitals brings, so the crystal may be unstable against one.", "The values with spin–orbit coupling rest on a further run, with no atom moved. All the others leave it out.", "The hull is built from a list of measured and predicted phases of these elements, in the same method. Most of those were relaxed by a learned potential and then loosely by DFT, which in a few left the potential's cell as it was.", "In our tests the cohesive energies of 22 transition metals missed by 0.4 eV per atom on average, and a compound carries its elements' errors in proportion.", "The states at the Fermi level are averaged over about 0.1 eV.", "A label such as Au1 counts that element's sites, in the structure's order.", "The formation energy is relative to hcp Mg, ferromagnetic fcc Ni and fcc Au.", "Our list of phases has no other structure of this formula, so none was compared.", "This is the lowest state found from seven collinear starts."], "values": {"formation_energy_eV_per_atom": -0.224, "energy_above_hull_meV_per_atom": 78, "cohesive_energy_eV_per_atom": 3.45, "band_gap_eV": 0.0, "states_at_fermi_level_per_eV_per_atom": 0.36, "unenhanced_sommerfeld_coefficient_mJ_per_K2_per_mol_of_atoms": 0.85, "density_g_per_cm3": 14.72, "volume_Å3_per_atom": 17.26, "magnetic_order": "none", "formation_energy_with_spin_orbit_eV_per_atom": -0.23, "band_gap_with_spin_orbit_eV": 0.0, "states_at_fermi_level_with_spin_orbit_per_eV_per_atom": 0.37, "dimensions_of_bonding": 3, "is_polar": false, "nearest_neighbours_Å": {"Ni–Au": 2.51, "Mg–Au": 2.76}, "neighbours": {"Mg": "12 Au at 2.76 to 3.15 Å [anticuboctahedron]", "Ni": "12 Au (4 at 2.51, 4 at 2.77 and 4 at 3.29 Å)", "Au1": "2 Ni at 2.77 Å, 8 Au (6 at 2.89, 1 at 3.06 and 1 at 3.22 Å) and 2 Mg at 3.00 Å", "Au2": "4 Mg (2 at 2.84 and 2 at 3.15 Å), 8 Au (2 at 2.87, 2 at 2.89 and 4 at 2.90 Å) and 2 Ni at 3.29 Å", "Au3": "1 Ni at 2.51 Å, 3 Mg (2 at 2.76 and 1 at 2.89 Å) and 6 Au at 2.81 to 2.90 Å"}, "lowest_mixture_of_other_formulas": [{"formula": "Mg2Au9", "space_group": "C2/m", "share_of_atoms": 0.571, "formation_energy_eV_per_atom": -0.304, "structure_is_by_analogy": true}, {"formula": "Mg3Au10", "space_group": "P6_3/m", "share_of_atoms": 0.338, "formation_energy_eV_per_atom": -0.382, "structure_is_by_analogy": true}, {"formula": "Ni", "share_of_atoms": 0.091}], "energy_above_that_mixture_meV_per_atom": 78}, "structure": {"cell": {"a": 4.499, "b": 6.282, "c": 13.434}, "sites": [["Mg", "4i", 0, 0, 0.3074], ["Ni", "2a", 0, 0, 0], ["Au", "4h", 0, 0.2434, 0.5], ["Au", "4j", 0.5, 0, 0.1785], ["Au", "8l", 0, 0.2765, 0.1352]], "relaxed_in": "r²SCAN", "before_relaxation": {"source": "a calculated one from the Alexandria database", "space_group": "Immm", "cell": {"a": 4.544, "b": 6.422, "c": 13.498}, "sites": [["Mg", "4i", 0, 0, 0.3071], ["Ni", "2a", 0, 0, 0], ["Au", "4h", 0, 0.2419, 0.5], ["Au", "4j", 0.5, 0, 0.1768], ["Au", "8l", 0, 0.278, 0.136]]}}, "run_times": {"relaxation_and_ground_state": ["The learned potential PET-OMat, first guess at the structure, which DFT may not use (11 atoms): 8 s on 4 vCPUs (AMD EPYC).", "r²SCAN single point, 9 runs (11 atoms): from 16 s (200 k-points, light settings) to 48 s (200 k-points, spin-polarised, light settings) on 4 vCPUs (Intel Xeon), summing to 4.4 min.", "r²SCAN single point, 6 runs (spin-polarised): from 43 s (11 atoms, 480 k-points) to 83 s (22 atoms, 120 k-points, light settings) on 16 vCPUs (Intel Xeon), summing to 6.2 min.", "r²SCAN relaxation, 2 runs (11 atoms, 192 k-points, spin-polarised): 35 s (6 steps) and 47 s (7 steps) on 16 vCPUs (Intel Xeon).", "r²SCAN single point with band energies (11 atoms, 240 k-points, bands at 220 k-points): 24 s on 16 vCPUs (Intel Xeon).", "r²SCAN single point with density of states (11 atoms, 135 k-points, 1,080-point k-mesh for the density of states): 16 s on 16 vCPUs (Intel Xeon).", "r²SCAN+SOC single point with density of states (11 atoms, 135 k-points, 1,080-point k-mesh for the density of states): 88 s on 16 vCPUs (Intel Xeon).", "Together these used 2.9 vCPU-hours."]}}